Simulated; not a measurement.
{"formula": "BaCr2O4", "space_group": "Pmmn", "property": "lattice thermal conductivity", "of": {"temperature_K": 600}, "method": {"name": "the phonons' Boltzmann equation with three-phonon, four-phonon and isotope scattering but none by spins, and wave-like tunnelling between branches, on forces from r²SCAN+U", "program": "The DFT code, phono3py 4.13 and FourPhonon 1.3, with our own scripts for the force constants", "known_error": "In our test of r²SCAN near 300 K on 44 crystals that are bonded in three dimensions, it lay typically 13% above single crystals' measured values and 50% above polycrystals', and one in ten was off by a factor of 2. None of those was a metal or a magnet, or held hydrogen."}, "notes": ["The conductivity is a mean over directions, for the perfect lattice as it is at 0 K, whether or not that survives to this temperature.", "The force constants were fitted to the forces in 50 randomly displaced supercells, with Born charges found by perturbation theory with PBEsol+U, on the crystal as relaxed in that, with a U of 2.8 eV on Cr.", "The strongest bonds set the cubic forces' share, which says little of a loosely held atom.", "The carriers' medians are weighted by the heat that each mode carries, and that of the free path needn't be the product of the other two. These medians follow whichever modes still carry the heat, so more scattering can raise them.", "The carriers' speed along a direction is only its part that way, and the figures that name no direction are of the mean.", "Branches are counted from the lowest at each wavevector.", "The phonons' mesh has 189 wavevectors, and a listed mode's share of the heat is that of all its equivalent wavevectors together. The modes nearest Γ also stand for the longer waves that the mesh misses, so their shares, and those of the lowest frequencies, depend on the mesh.", "Tunnelling between branches is in the conductivity, and is left out of the shares of the heat and of the medians.", "The grains' walls are taken to scatter every phonon. The values by axis within one grain have the bulk crystal's tunnelling.", "An element's sites are numbered in the order in which the structure lists them.", "The heat capacity and the diffusivity too are the vibrations' alone.", "Wavevectors q are in the reciprocal axes of the conventional cell.", "The remaining notes are on the crystal's structure and ground state.", "In our tests on oxides, the gap in r²SCAN with a U missed measured ones by 0.5 eV on average, and was about as often too wide as too narrow.", "r²SCAN+U can choose the wrong magnetic order, or give one to a crystal that really has none."], "caution": "The crystal's structure or ground state is in some doubt; see the notes after the results.", "structure": {"origin_choice": 2, "cell": {"a": 5.926, "b": 12.321, "c": 5.171}, "sites": [["Ba", "2a", 0.25, 0.25, 0.1323], ["Ba", "2b", 0.25, 0.75, 0.4437], ["Cr", "4c", 0, 0, 0], ["Cr", "4e", 0.25, 0.0052, 0.5022], ["O", "4e", 0.25, 0.086, 0.8311], ["O", "4e", 0.25, 0.5803, 0.1685], ["O", "8g", -0.0029, 0.0871, 0.3335]], "relaxed_in": "r²SCAN+U (U = 1 eV on Cr)", "starting_structure": "a measured one from the Crystallography Open Database"}, "values": {"conductivity_W_per_m_K": 7.4, "conductivity_by_axis_W_per_m_K": {"a": 9.1, "b": 3.4, "c": 9.6}, "isotopically_pure_conductivity_W_per_m_K": 7.5, "conductivity_in_100_nm_grains_W_per_m_K": 6.3, "conductivity_by_axis_within_one_100_nm_grain_W_per_m_K": {"a": 8.0, "b": 2.5, "c": 8.3}, "frequency_below_which_heat_is_carried_in_100_nm_grains_cm-1": {"50%": 175, "90%": 296}, "percent_of_heat_by_the_lowest_three_branches_in_100_nm_grains": 14, "lattice_thermal_diffusivity_mm2_per_s": 2.6, "isochoric_heat_capacity_MJ_per_m3_K": 2.86, "heat_carriers": {"median_free_path_nm": 10, "median_speed_km_per_s": 3.7, "median_lifetime_ps": 2.5, "percent_of_heat_capacity_that_carries_half_the_heat": 4.1}, "heat_carriers_along_the_best_direction": {"median_speed_km_per_s": 3.2, "median_lifetime_ps": 2.3, "percent_of_heat_capacity_that_carries_half_the_heat": 2.8}, "heat_carriers_along_the_worst_direction": {"median_speed_km_per_s": 2.5, "median_lifetime_ps": 8.5, "percent_of_heat_capacity_that_carries_half_the_heat": 0.27}, "frequency_below_which_heat_is_carried_cm-1": {"50%": 153, "90%": 294}, "percent_of_heat_by_frequency_cm-1": {"0 to 50": 13, "50 to 100": 23, "100 to 150": 13, "150 to 200": 13, "200 to 250": 14, "250 to 300": 16, "300 to 350": 5, "over 350": 3}, "percent_of_heat_by_branch": {"1": 6, "2": 5, "3": 8, "4": 3, "5": 5, "6": 7, "7 to 84": 66}, "modes_that_carry_the_most_heat": [{"branch": 6, "at": "q = (0, 1/3, 0)", "equivalent_wavevectors": 2, "frequency_cm-1": 63, "speed_km_per_s": 6.8, "lifetime_ps": 11, "percent_of_heat": 1.9}, {"branch": 3, "at": "q = (0, 1/3, 1/9)", "equivalent_wavevectors": 4, "frequency_cm-1": 44, "speed_km_per_s": 3.8, "lifetime_ps": 20, "percent_of_heat": 1.7}, {"branch": 3, "at": "q = (0, 0, 1/9)", "equivalent_wavevectors": 2, "frequency_cm-1": 46, "speed_km_per_s": 5.6, "lifetime_ps": 20, "percent_of_heat": 1.6}, {"branch": 6, "at": "q = (0, 1/3, 1/9)", "equivalent_wavevectors": 4, "frequency_cm-1": 69, "speed_km_per_s": 5.7, "lifetime_ps": 8.6, "percent_of_heat": 1.6}, {"branch": 5, "at": "q = (1/7, 1/3, 0)", "equivalent_wavevectors": 4, "frequency_cm-1": 66, "speed_km_per_s": 5.4, "lifetime_ps": 8.5, "percent_of_heat": 1.4}, {"branch": 2, "at": "q = (1/7, 0, 0)", "equivalent_wavevectors": 2, "frequency_cm-1": 31, "speed_km_per_s": 3.7, "lifetime_ps": 28, "percent_of_heat": 1.2}, {"branch": 2, "at": "q = (0, 0, 1/9)", "equivalent_wavevectors": 2, "frequency_cm-1": 26, "speed_km_per_s": 3.4, "lifetime_ps": 38, "percent_of_heat": 1.1}, {"branch": 3, "at": "q = (1/7, 1/3, 1/9)", "equivalent_wavevectors": 8, "frequency_cm-1": 53, "speed_km_per_s": 2.9, "lifetime_ps": 12, "percent_of_heat": 1.0}], "heat_capacity_weighted_anharmonic_linewidth_percent_of_frequency": 1.8, "cubic_forces_at_classical_thermal_displacements_percent_of_harmonic": 20, "four_phonon_percent_of_heat_carrying_phonons_scattering": 8, "tunnelling_percent_of_conductivity": 8}, "ground_state": {"method": "r²SCAN+U", "program": "dft", "energy_above_hull_meV_per_atom": 0, "magnetic_order": "antiferromagnetic"}, "notes_on_the_results": {"notes": ["The forces are those of the antiferromagnetic state that was calculated, at 0 K. Its spins then have less symmetry than the crystal, so the fit averages the force constants over their domains, and misses the harmonic forces by 1.4%. Heat that the spins carry is left out, and so is their scattering of phonons. That scattering would lower the lattice's part, above all where the spins are disordered. In our test at 300 K, MnF₂, MnO and MnTe, and NiO and Fe₂O₃ with a U, came out at 0.7 to 1.4 times their measured conductivities, but Cr₂O₃ at 3.4 times.", "The conductivity would be 9% higher without four-phonon scattering, and 1% higher in the relaxation-time approximation.", "Our own correction for the longest sound waves, which phono3py's mesh samples poorly, gives 7% of the conductivity.", "Tunnelling isn't calculated again for the mean values without four-phonon scattering, with one isotope of each element and in grains, but is held at 0.55 W/(m K).", "By the fitted force constants, the lowest optical mode at Γ is 37 cm⁻¹, moving the atoms mostly along a, with 63% of its kinetic energy on Cr (33% on Cr1 and 30% on Cr2) and 37% on O (15% on O3 and 11% on O2); and the lowest mode of the waves that double the cell, at q = (0, 1/2, 0), is 23 cm⁻¹, moving the atoms mostly along a, with 40% of its kinetic energy on Cr (20% on Cr1 and 20% on Cr2), 35% on Ba (19% on Ba2 and 17% on Ba1) and 24% on O (11% on O3). Under 40 cm⁻¹ the fit can be off by tens of cm⁻¹, and can hide a weak instability.", "A separate calculation of its harmonic spectrum, by frozen waves, found no imaginary mode at its own wavevectors.", "The remaining notes are on the crystal's structure and ground state.", "In its magnetic order, a distortion shifts atoms by up to 0.05 Å, which is averaged out in the structure that is given."]}, "run_times": {"this_property": ["Drawing of randomly displaced supercells: 2 s on 4 vCPUs (AMD EPYC).", "r²SCAN+U single point, 54 runs (spin-polarised): from 14 s (84 atoms, 2 k-points) to 2.2 min (140 atoms, 6 k-points) on 16 vCPUs, summing to 34 min.", "PBEsol+U single point (28 atoms, 24 k-points, spin-polarised): 34 s on 4 vCPUs (AMD EPYC).", "PBEsol+U single point (28 atoms, 120 k-points, spin-polarised): 38 s on 16 vCPUs (AMD EPYC).", "PBEsol+U relaxation (28 atoms, 24 k-points, spin-polarised, 6 steps): 24 s on 16 vCPUs (AMD EPYC).", "PBEsol+U single point with band energies, 2 runs (28 atoms, 120 k-points, spin-polarised): 48 s (bands at 25 k-points) and 89 s (bands at 77 k-points) on 16 vCPUs (AMD EPYC).", "PBEsol+U DFPT permittivity and Born charges with their ground state (28 atoms, 48 k-points, 192-point k-mesh for the field's response in a reduced basis, spin-polarised): 11 min on 16 vCPUs (AMD EPYC).", "phono3py and FourPhonon, phonon Boltzmann transport with three-phonon scattering and randomly sampled four-phonon processes, after a fit of force constants to given forces (28 atoms, 189 three-phonon q-points): 8.9 min on 16 vCPUs (Intel Xeon).", "Together these used 15 vCPU-hours."]}}